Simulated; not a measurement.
{"material": "amorphous SiO₂/largely crystalline HfO₂ with an oxide layer of 75% Ge and 25% Zr", "family": "dipole layers between amorphous silica and largely crystalline hafnia", "design": {"dopant": "Zr", "codopant": "Ge", "share": 75}, "added_cations_1e14_per_cm2": {"Ge": 5.44, "Zr": 1.81}, "method": "Learned potentials made this structure. NEP89 quenched the two films, and PET-MAD relaxed them, and then, with every mass set to 25 u, melted the middle of the stack at 5000 K, held it at 3200 K for 4.5 ps, cooled it to 1400 K in 9 ps and then to 100 K, and relaxed it. r²SCAN at 500 eV (PAW, Γ point, dipole correction) then relaxed it for up to 12 steps, towards 0.12 eV/Å. Atoms tagged 0 stayed where the potentials put them, and those tagged 2 moved as one body. The undoped stacks' and crystalline oxides' values were calculated beforehand in the DFT code, with the same PAW files. A threshold shift is the vacuum step of a blank, which is the same stack with a layer of HfO₂, less this stack's.", "check_against_measurements": "This method missed its check: for six elements, differences between mean shifts were 0.32 V off, where 0.25 was allowed and predicting no change gives 0.44. That supports a large change's direction, and not its size. The other quantities are unchecked. No measured shift was compared for Ge. No measured shift was compared for Zr.", "limits": "There is no silicon channel, gate metal or fixed charge, and the layer was put at the interface by hand. The potentials have no explicit long-range electrostatics. PET-MAD's energies favour large dipoles more than r²SCAN's do, so it probably exaggerates differences between layers. The slab's free faces can set its gap. The melt's height is fixed by an assumed volume for each oxide, which the added thickness mostly repeats.", "note": "This is one small glass. Its step scatters from glass to glass by 0.6 to 1.2 V, depending on the layer, so only the mean of many is a prediction. A state's shares are as the DFT code divides it among the atoms, and another division would give other shares.", "zero_of_the_shifts": "The blank only adds HfO₂ to HfO₂, which should shift nothing, yet its vacuum step lies 0.26 ± 0.05 V from that of the stack with no layer, for an unknown cause. So the zero of these shifts is unsure by about that much, and those from the blank were mostly more negative than the measured ones. This layer's mean shift is negative from the blank and positive from the stack with no layer, so the calculation doesn't show which way it moves a threshold.", "threshold_shift_of_all_cells_V": {"mean": -0.076, "standard_error": 0.07, "cells": 124, "mean_from_the_stack_with_no_layer": 0.179}, "r2SCAN": {"vacuum_step_hafnia_less_silica_eV": -1.69, "slab_gap_eV": 4.49, "highest_filled_state_shares": {"O": 0.94, "Si": 0.01, "Hf": 0.04, "Zr": 0.01, "Ge": 0.0}, "lowest_empty_state_shares": {"O": 0.4, "Si": 0.0, "Hf": 0.6, "Zr": 0.0, "Ge": 0.0}, "threshold_shift_V": 0.545, "largest_force_left_eV_per_angstrom": 0.107, "dopants": {"Ge": {"effective_coordination_number": 3.95, "oxygen_bond_angstrom": 1.754, "share_of_its_oxygens_on_Si": 0.52, "share_of_its_oxygens_on_Hf": 0.29}, "Zr": {"effective_coordination_number": 4.4, "oxygen_bond_angstrom": 2.047, "share_of_its_oxygens_on_Si": 0.44, "share_of_its_oxygens_on_Hf": 0.44}}, "Si_O_Si_bridges": 40, "oxygens_on_one_Si": 16, "O_O_bonds": 0}, "structure_from_the_learned_potentials": {"cell_angstrom": [10.5, 10.5, 29.0], "elements": "O O O O O O O O O Si O O Si Si O Si Si Si O O O O O O O Si O O O O O Si O O O O O O O O O O Si Si Si O Si O O O Si O O O Si Si O O Si Si Si O Si O Si Si O O Si O Si Si O Hf O O Hf Hf Hf O O Hf Hf O O O O Hf O O O O Hf Hf Hf Hf Hf O O O O Hf Hf O O O Hf O Hf O O O Hf Hf O O Hf O O Hf O Hf O O O Hf Hf O O O O O O Hf O O O O O O O O O O Zr Ge O Ge Ge O Zr O O O Ge O O O O Ge O Ge O O O O O O", "tags": "011011101101010001010010001001110010000111001101111111010001000001001111211122121221111211221111112221122222122211212222221212211111221222121111111111111111111111111111", "positions_angstrom": [[2.528, 2.356, 7.714], [2.853, 7.943, 10.788], [9.369, 0.283, 10.665], [9.384, 2.866, 5.441], [3.43, 1.175, 11.268], [8.169, 4.138, 12.109], [0.642, 6.664, 15.605], [5.701, 1.542, 8.099], [5.687, 2.042, 10.833], [3.124, 6.721, 11.787], [9.777, 0.232, 5.711], [5.551, 5.566, 14.481], [1.121, 2.605, 8.488], [10.478, 5.195, 15.26], [4.651, 5.591, 5.171], [5.046, 5.304, 8.325], [5.757, 1.38, 6.486], [8.728, 9.702, 9.629], [10.267, 6.33, 7.527], [7.649, 9.952, 14.142], [6.161, 8.542, 7.829], [0.676, 4.146, 8.331], [6.125, 8.175, 10.574], [8.3, 8.687, 6.159], [2.06, 7.514, 8.312], [2.782, 2.344, 6.095], [1.94, 10.039, 9.481], [6.246, 7.569, 5.386], [6.214, 5.723, 7.294], [8.883, 8.229, 10.366], [2.238, 5.379, 11.368], [7.97, 4.388, 10.527], [2.756, 3.814, 5.407], [6.211, 10.37, 6.012], [7.607, 3.062, 9.652], [10.495, 1.789, 7.646], [9.468, 9.701, 8.165], [2.093, 6.323, 6.002], [4.251, 1.66, 5.873], [4.27, 9.339, 9.135], [1.296, 2.038, 9.988], [7.145, 10.152, 9.49], [6.706, 8.83, 6.332], [8.045, 3.649, 6.027], [2.783, 8.646, 9.334], [5.466, 0.582, 12.933], [3.29, 5.213, 5.99], [10.153, 6.406, 11.942], [1.323, 0.116, 11.929], [4.705, 6.463, 9.372], [4.713, 1.726, 12.074], [5.288, 3.917, 9.086], [5.174, 8.898, 14.333], [6.806, 5.541, 10.516], [1.117, 7.121, 7.041], [6.044, 10.245, 14.204], [1.428, 1.684, 5.446], [7.371, 4.934, 5.199], [9.78, 4.975, 8.293], [2.028, 0.723, 10.622], [6.162, 5.963, 5.688], [6.855, 2.518, 6.051], [9.676, 9.382, 6.594], [8.59, 4.231, 7.467], [10.389, 1.69, 6.015], [5.876, 9.129, 9.281], [3.717, 4.89, 7.52], [0.492, 8.458, 6.349], [5.672, 6.65, 10.674], [9.231, 5.098, 9.797], [6.073, 2.551, 9.363], [9.09, 7.632, 11.886], [3.421, 9.038, 23.829], [3.524, 4.37, 17.761], [7.1, 2.602, 19.823], [5.288, 5.476, 18.085], [1.672, 2.638, 23.399], [1.673, 7.887, 23.396], [0.143, 4.241, 18.393], [6.924, 6.598, 23.765], [6.926, 3.036, 17.078], [3.421, 5.223, 22.298], [5.172, 7.886, 23.397], [8.674, 1.533, 15.787], [10.046, 9.622, 16.098], [6.647, 3.279, 14.412], [6.832, 5.487, 20.226], [10.426, 10.473, 22.298], [1.5, 8.066, 17.914], [4.05, 3.51, 15.974], [10.42, 3.788, 23.822], [5.171, 9.353, 22.009], [1.521, 1.428, 19.599], [5.293, 1.372, 19.679], [5.07, 6.808, 19.669], [10.251, 9.341, 18.123], [6.771, 4.172, 18.629], [6.882, 7.891, 19.684], [10.423, 6.599, 23.765], [3.424, 1.348, 23.771], [1.673, 4.102, 22.007], [6.91, 9.041, 18.036], [3.402, 9.432, 18.224], [8.675, 9.357, 22.005], [1.674, 1.376, 21.817], [8.676, 6.628, 21.811], [8.672, 2.636, 23.391], [10.423, 9.04, 23.823], [8.597, 1.245, 19.73], [6.92, 3.786, 23.818], [5.169, 1.374, 21.811], [6.924, 1.347, 23.762], [8.7, 6.751, 19.648], [1.659, 6.868, 19.73], [5.172, 6.625, 21.813], [2.025, 3.104, 18.592], [5.171, 2.637, 23.392], [8.672, 4.105, 22.004], [8.678, 1.377, 21.809], [10.422, 5.222, 22.297], [1.675, 6.624, 21.813], [6.923, 10.47, 22.296], [10.391, 0.14, 20.105], [3.422, 3.789, 23.824], [3.18, 8.594, 16.204], [6.921, 5.222, 22.296], [3.422, 10.471, 22.302], [0.037, 5.425, 20.141], [8.475, 0.0, 18.166], [4.945, 8.009, 17.936], [3.435, 5.544, 20.103], [3.394, 0.519, 20.042], [1.675, 9.351, 22.005], [8.674, 7.889, 23.393], [6.886, 0.114, 20.216], [3.422, 6.597, 23.768], [10.423, 1.347, 23.768], [5.17, 4.103, 22.002], [3.325, 8.162, 19.815], [6.923, 9.038, 23.822], [8.666, 5.067, 18.406], [1.731, 5.59, 18.093], [0.123, 4.125, 16.428], [5.189, 0.01, 18.174], [5.031, 7.496, 15.739], [2.071, 7.156, 16.471], [10.131, 2.52, 19.272], [7.055, 2.088, 15.686], [1.088, 5.779, 12.659], [4.711, 6.411, 11.954], [7.526, 5.299, 13.589], [1.625, 0.097, 18.131], [3.434, 6.055, 16.301], [8.911, 5.434, 14.912], [10.146, 10.425, 12.198], [9.917, 0.862, 13.622], [8.759, 7.957, 18.017], [4.765, 3.094, 18.831], [0.72, 4.64, 13.903], [9.124, 0.045, 14.961], [4.353, 3.041, 13.036], [4.915, 3.852, 14.521], [2.338, 6.976, 13.214], [9.761, 8.818, 12.758], [6.787, 8.135, 16.294], [5.903, 0.775, 15.502], [10.421, 7.959, 19.846], [7.764, 7.025, 12.616]]}, "structure_after_r2SCAN": {"cell_angstrom": [10.5, 10.5, 29.0], "elements": "O O O O O O O O O Si O O Si Si O Si Si Si O O O O O O O Si O O O O O Si O O O O O O O O O O Si Si Si O Si O O O Si O O O Si Si O O Si Si Si O Si O Si Si O O Si O Si Si O Hf O O Hf Hf Hf O O Hf Hf O O O O Hf O O O O Hf Hf Hf Hf Hf O O O O Hf Hf O O O Hf O Hf O O O Hf Hf O O Hf O O Hf O Hf O O O Hf Hf O O O O O O Hf O O O O O O O O O O Zr Ge O Ge Ge O Zr O O O Ge O O O O Ge O Ge O O O O O O", "tags": "011011101101010001010010001001110010000111001101111111010001000001001111211122121221111211221111112221122222122211212222221212211111221222121111111111111111111111111111", "positions_angstrom": [[2.528, 2.356, 7.714], [2.82, 7.886, 10.81], [9.324, 0.272, 10.637], [9.384, 2.866, 5.441], [3.377, 1.043, 11.101], [8.03, 4.091, 12.078], [0.184, 6.521, 15.413], [5.701, 1.542, 8.099], [5.621, 2.045, 10.834], [3.078, 6.645, 11.793], [9.777, 0.232, 5.711], [5.175, 5.43, 14.423], [1.121, 2.605, 8.488], [10.12, 5.008, 15.083], [4.651, 5.591, 5.171], [5.046, 5.304, 8.325], [5.757, 1.38, 6.486], [8.686, 9.69, 9.606], [10.267, 6.33, 7.527], [7.326, 9.744, 14.067], [6.161, 8.542, 7.829], [0.676, 4.146, 8.331], [6.054, 8.194, 10.58], [8.3, 8.687, 6.159], [2.06, 7.514, 8.312], [2.782, 2.344, 6.095], [1.815, 9.952, 9.53], [6.246, 7.569, 5.386], [6.214, 5.723, 7.294], [8.814, 8.215, 10.339], [2.188, 5.313, 11.366], [7.924, 4.374, 10.495], [2.756, 3.814, 5.407], [6.211, 10.37, 6.012], [7.57, 3.042, 9.631], [10.495, 1.789, 7.646], [9.468, 9.701, 8.165], [2.093, 6.323, 6.002], [4.251, 1.66, 5.873], [4.212, 9.325, 9.121], [1.226, 2.015, 9.979], [7.104, 10.151, 9.476], [6.706, 8.83, 6.332], [8.045, 3.649, 6.027], [2.738, 8.617, 9.364], [5.266, 0.476, 12.838], [3.29, 5.213, 5.99], [10.161, 6.456, 11.85], [1.212, 0.2, 11.986], [4.677, 6.474, 9.347], [4.568, 1.648, 11.985], [5.267, 3.922, 9.098], [4.796, 8.762, 14.192], [6.778, 5.558, 10.474], [1.117, 7.121, 7.041], [5.726, 10.075, 14.105], [1.428, 1.684, 5.446], [7.371, 4.934, 5.199], [9.78, 4.975, 8.293], [1.904, 0.679, 10.613], [6.162, 5.963, 5.688], [6.855, 2.518, 6.051], [9.676, 9.382, 6.594], [8.59, 4.231, 7.467], [10.389, 1.69, 6.015], [5.827, 9.135, 9.27], [3.717, 4.89, 7.52], [0.492, 8.458, 6.349], [5.635, 6.659, 10.648], [9.21, 5.07, 9.796], [6.034, 2.543, 9.368], [9.024, 7.611, 11.856], [2.853, 8.795, 23.682], [2.978, 4.145, 17.593], [6.544, 2.357, 19.651], [4.72, 5.252, 17.962], [1.104, 2.394, 23.252], [1.105, 7.643, 23.249], [-0.399, 4.0, 18.228], [6.356, 6.354, 23.618], [6.466, 2.894, 16.902], [2.853, 4.979, 22.151], [4.604, 7.642, 23.25], [8.307, 1.363, 15.721], [9.642, 9.415, 16.002], [6.311, 3.137, 14.268], [6.286, 5.243, 20.082], [9.858, 10.229, 22.151], [1.004, 7.827, 17.774], [3.635, 3.354, 15.817], [9.852, 3.545, 23.675], [4.603, 9.109, 21.862], [0.962, 1.198, 19.454], [4.741, 1.148, 19.53], [4.514, 6.582, 19.528], [9.72, 9.104, 18.02], [6.206, 3.946, 18.484], [6.33, 7.642, 19.549], [9.855, 6.355, 23.618], [2.855, 1.105, 23.624], [1.105, 3.858, 21.86], [6.372, 8.826, 17.929], [2.872, 9.225, 18.113], [8.106, 9.113, 21.858], [1.106, 1.132, 21.67], [8.107, 6.384, 21.664], [8.104, 2.392, 23.245], [9.855, 8.796, 23.676], [8.046, 1.013, 19.58], [6.351, 3.543, 23.671], [4.601, 1.13, 21.664], [6.355, 1.103, 23.615], [8.156, 6.498, 19.496], [1.124, 6.607, 19.584], [4.604, 6.381, 21.666], [1.483, 2.846, 18.436], [4.602, 2.393, 23.245], [8.104, 3.862, 21.857], [8.11, 1.133, 21.662], [9.854, 4.978, 22.15], [1.107, 6.38, 21.666], [6.354, 10.227, 22.149], [9.824, -0.103, 19.963], [2.854, 3.546, 23.677], [2.684, 8.465, 16.033], [6.353, 4.978, 22.15], [2.854, 10.228, 22.155], [-0.517, 5.166, 19.993], [7.942, -0.23, 18.018], [4.398, 7.8, 17.801], [2.884, 5.301, 19.977], [2.843, 0.276, 19.89], [1.107, 9.107, 21.858], [8.105, 7.645, 23.246], [6.332, -0.13, 20.058], [2.854, 6.353, 23.622], [9.854, 1.104, 23.621], [4.602, 3.86, 21.855], [2.778, 7.924, 19.688], [6.355, 8.794, 23.675], [8.129, 4.836, 18.254], [1.188, 5.332, 17.984], [-0.267, 3.936, 16.253], [4.649, -0.201, 18.026], [4.526, 7.331, 15.573], [1.592, 7.045, 16.279], [9.587, 2.276, 19.121], [6.704, 1.931, 15.534], [0.999, 5.716, 12.626], [4.68, 6.357, 11.927], [7.179, 5.246, 13.444], [1.074, -0.145, 18.021], [2.907, 5.886, 16.187], [8.551, 5.214, 14.753], [10.032, 10.424, 12.199], [9.598, 0.808, 13.606], [8.213, 7.734, 17.896], [4.23, 2.856, 18.65], [0.484, 4.527, 13.764], [8.778, -0.112, 14.869], [4.061, 2.925, 12.917], [4.583, 3.713, 14.423], [2.289, 6.861, 13.234], [9.655, 8.808, 12.746], [6.268, 7.907, 16.189], [5.562, 0.601, 15.399], [9.889, 7.705, 19.703], [7.706, 6.96, 12.56]]}, "run_times": ["melt and quench of 2 cells with the learned potential PET-MAD, 64 runs (168 atoms): 2,061 to 5,232 s each on 4 vCPUs (AMD EPYC, Intel Xeon).", "r²SCAN relaxation, 128 runs (168 atoms): 105 to 713 s each on 16 vCPUs (AMD EPYC, Intel Xeon).", "HSE06 single point, 3 runs (168 atoms): 410 to 518 s each on 16 vCPUs (AMD EPYC)."]}